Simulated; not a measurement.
{"formula": "MnAlSi", "space_group": "Pnma", "property": "lattice thermal conductivity", "of": {"temperature_K": 600}, "method": {"name": "the phonons' Boltzmann equation with three-phonon, four-phonon and isotope scattering, and wave-like tunnelling between branches, on forces from r²SCAN", "program": "The DFT code, phono3py 4.13 and FourPhonon 1.3, with our own scripts for the force constants", "known_error": "In our test of r²SCAN near 300 K on 44 crystals that are bonded in three dimensions, it lay typically 13% above single crystals' measured values and 50% above polycrystals', and one in ten was off by a factor of 2."}, "notes": ["The crystal is taken as perfectly ordered, and any mixing of its elements on one kind of site, as in a solid solution, would usually lower the conductivity, and greatly if their masses differ widely.", "The conductivity is a mean over directions, for the perfect lattice as it is at 0 K, whether or not that survives to this temperature.", "The force constants were fitted to the forces in 118 randomly displaced supercells, with Born charges found by perturbation theory with r²SCAN.", "The strongest bonds set the cubic forces' share, which says little of a loosely held atom.", "The carriers' medians are weighted by the heat that each mode carries, and that of the free path needn't be the product of the other two. These medians follow whichever modes still carry the heat, so more scattering can raise them.", "Branches are counted from the lowest at each wavevector.", "The phonons' mesh has 735 wavevectors, and a listed mode's share of the heat is that of all its equivalent wavevectors together. The modes nearest Γ also stand for the longer waves that the mesh misses, so their shares, and those of the lowest frequencies, depend on the mesh.", "Tunnelling between branches is in the conductivity, and is left out of the shares of the heat and of the medians.", "The grains' walls are taken to scatter every phonon. The values by axis within one grain have the bulk crystal's tunnelling.", "Wavevectors q are in the reciprocal axes of the conventional cell.", "The remaining notes are on the crystal's structure and ground state.", "In an intermetallic compound, boride, carbide or silicide of a transition metal, the gap in r²SCAN can be too wide as well as too narrow."], "structure": {"cell": {"a": 6.014, "b": 3.022, "c": 7.819}, "sites": [["Mn", "4c", 0.1238, 0.25, 0.2446], ["Al", "4c", 0.1275, 0.25, 0.5877], ["Si", "4c", 0.1246, 0.25, 0.9047]], "relaxed_in": "r²SCAN", "starting_structure": "a calculated one from the Open Quantum Materials Database"}, "values": {"conductivity_W_per_m_K": 11, "conductivity_by_axis_W_per_m_K": {"a": 11, "b": 11, "c": 11}, "isotopically_pure_conductivity_W_per_m_K": 11, "conductivity_in_100_nm_grains_W_per_m_K": 8.9, "conductivity_by_axis_within_one_100_nm_grain_W_per_m_K": {"a": 8.7, "b": 9.1, "c": 8.8}, "frequency_below_which_heat_is_carried_in_100_nm_grains_cm-1": {"50%": 179, "90%": 336}, "percent_of_heat_by_the_lowest_three_branches_in_100_nm_grains": 45, "lattice_thermal_diffusivity_mm2_per_s": 3.2, "isochoric_heat_capacity_MJ_per_m3_K": 3.32, "heat_carriers": {"median_free_path_nm": 12, "median_speed_km_per_s": 4.5, "median_lifetime_ps": 2.6, "percent_of_heat_capacity_that_carries_half_the_heat": 2.9}, "frequency_below_which_heat_is_carried_cm-1": {"50%": 162, "90%": 325}, "percent_of_heat_by_frequency_cm-1": {"0 to 50": 7, "50 to 100": 20, "100 to 150": 18, "150 to 200": 20, "200 to 250": 13, "250 to 300": 9, "300 to 350": 7, "350 to 400": 3, "over 400": 4}, "percent_of_heat_by_branch": {"1": 19, "2": 14, "3": 18, "4": 4, "5": 6, "6": 4, "7 to 36": 34}, "modes_that_carry_the_most_heat": [{"branch": 3, "at": "q = (0, 1/15, 0)", "equivalent_wavevectors": 2, "frequency_cm-1": 58, "speed_km_per_s": 7.9, "lifetime_ps": 22, "percent_of_heat": 2.1}, {"branch": 3, "at": "q = (1/7, 0, 0)", "equivalent_wavevectors": 2, "frequency_cm-1": 62, "speed_km_per_s": 7.8, "lifetime_ps": 19, "percent_of_heat": 1.9}, {"branch": 1, "at": "q = (1/7, 1/15, 0)", "equivalent_wavevectors": 4, "frequency_cm-1": 49, "speed_km_per_s": 4.5, "lifetime_ps": 30, "percent_of_heat": 1.6}, {"branch": 1, "at": "q = (1/7, 1/15, 1/7)", "equivalent_wavevectors": 8, "frequency_cm-1": 62, "speed_km_per_s": 5.1, "lifetime_ps": 13, "percent_of_heat": 1.5}, {"branch": 3, "at": "q = (0, 1/15, 1/7)", "equivalent_wavevectors": 4, "frequency_cm-1": 87, "speed_km_per_s": 8.9, "lifetime_ps": 7.4, "percent_of_heat": 1.4}, {"branch": 3, "at": "q = (1/7, 0, 1/7)", "equivalent_wavevectors": 4, "frequency_cm-1": 90, "speed_km_per_s": 8.7, "lifetime_ps": 6.5, "percent_of_heat": 1.3}, {"branch": 3, "at": "q = (1/7, 1/15, 1/7)", "equivalent_wavevectors": 8, "frequency_cm-1": 113, "speed_km_per_s": 8.6, "lifetime_ps": 3.7, "percent_of_heat": 1.2}, {"branch": 3, "at": "q = (0, 0, 1/7)", "equivalent_wavevectors": 2, "frequency_cm-1": 50, "speed_km_per_s": 8.0, "lifetime_ps": 15, "percent_of_heat": 1.1}], "heat_capacity_weighted_anharmonic_linewidth_percent_of_frequency": 1.3, "cubic_forces_at_classical_thermal_displacements_percent_of_harmonic": 16, "four_phonon_percent_of_heat_carrying_phonons_scattering": 10, "tunnelling_percent_of_conductivity": 6}, "ground_state": {"method": "r²SCAN", "program": "dft", "energy_above_hull_meV_per_atom": 62, "magnetic_order": "none"}, "notes_on_the_results": {"notes": ["The conductivity would be 12% higher without four-phonon scattering, and 1% lower in the relaxation-time approximation.", "Our own correction for the longest sound waves, which phono3py's mesh samples poorly, gives 8% of the conductivity.", "Tunnelling isn't calculated again for the mean values without four-phonon scattering, with one isotope of each element and in grains, but is held at 0.65 W/(m K).", "By the fitted force constants, the lowest optical mode at Γ is 174 cm⁻¹, with 38% of its kinetic energy on Mn, 32% on Al and 30% on Si; and the lowest mode of the waves that double the cell, at q = (0, 0, 1/2), is 129 cm⁻¹, moving the atoms mostly along a, with 47% of its kinetic energy on Mn, 28% on Si and 25% on Al.", "A separate calculation of its harmonic spectrum, by frozen waves, found no imaginary mode at its own wavevectors.", "The remaining notes are on the crystal's structure and ground state.", "The crystal lies 62 meV per atom above another structure of this formula, one from our own calculations in space group P4/nmm."]}, "run_times": {"this_property": ["Drawing of randomly displaced supercells: 2 s on 4 vCPUs (Intel Xeon).", "r²SCAN single point, 86 runs: from 7 s (48 atoms, 12 k-points) to 37 s (60 atoms, 3×3×3 k-mesh) on 16 vCPUs, summing to 20 min.", "r²SCAN single point, 36 runs: from 21 s (36 atoms, 12 k-points) to 32 s (36 atoms, 18 k-points) on 4 vCPUs (AMD EPYC), summing to 15 min.", "r²SCAN DFPT permittivity and Born charges with their ground state (12 atoms, 168 k-points, further k-points of its own for the field's response): 18 s on 16 vCPUs (AMD EPYC).", "phono3py and FourPhonon, phonon Boltzmann transport with three-phonon scattering and randomly sampled four-phonon processes, after a fit of force constants to given forces (12 atoms, 735 three-phonon q-points): 7.7 min on 16 vCPUs (AMD EPYC).", "Together these used 8.5 vCPU-hours."]}}